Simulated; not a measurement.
{"formula": "HfMnNiAl5", "space_group": "I4mm", "property": "Bader charges", "method": {"name": "r²SCAN, with Bader's analysis of the density", "program": "our DFT code", "known_error": "In our tests on over 100 crystals, our DFT code's and VASP's mean charges of an element differed by 0.01 e in the median, and by about 0.3 e at most, in perchlorates, where our DFT code's match a calculation with all the electrons."}, "notes": ["Sites are numbered by element in the order of the structure's list, and are given only where an element's atoms differ by 0.05 e or more.", "A Bader charge is not an oxidation state: in a salt it's usually smaller, and in an alloy it also counts how the atoms share the space.", "Our own script averages the atoms' charges, and gives any maximum of the density on a bond between two like atoms of a non-metal or metalloid to those atoms.", "Electrons between the atoms, as in an electride, count as an atom's unless the density has a maximum there.", "The values leave out spin–orbit coupling.", "The remaining notes are on the crystal's structure and ground state.", "r²SCAN can give a metal moments that are too large, or that the real one lacks, and can choose the wrong order."], "structure": {"cell": {"a": 3.987, "c": 14.912}, "sites": [["Hf", "2a", 0, 0, 0], ["Mn", "2a", 0, 0, 0.2406], ["Ni", "2a", 0, 0, 0.7548], ["Al", "2a", 0, 0, 0.4924], ["Al", "4b", 0, 0.5, 0.1386], ["Al", "4b", 0, 0.5, 0.354]], "relaxed_in": "r²SCAN", "starting_structure": "a calculated one from the Open Quantum Materials Database"}, "values": {"mean_charges_e": {"Hf": 0.71, "Mn": -1.08, "Ni": -1.91, "Al": 0.46}, "charges_of_unlike_sites_e": {"Al1": -0.31, "Al2": 0.58, "Al3": 0.71}, "mean_basin_volumes_Å3": {"Hf": 17.0, "Mn": 17.4, "Ni": 19.2, "Al": 13.0}}, "ground_state": {"method": "r²SCAN", "program": "our DFT code", "energy_above_hull_meV_per_atom": 60, "magnetic_order": "ferromagnetic"}, "run_times": {"this_property": ["Our DFT code, r²SCAN single point with Bader charges (8 atoms, 784 k-points, spin-polarised): 2.0 min on 4 vCPUs (AMD EPYC)."]}}